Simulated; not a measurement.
{"formula": "TlSe", "space_group": "I4/mcm", "property": "the elastic constants, and the bulk, shear and Young's moduli, in a hybrid", "method": {"name": "small strains in a hybrid, starting from the crystal as relaxed in r²SCAN0", "program": "dft", "run_in": "r²SCAN0", "as_run": ["The DFT code strained the relaxed crystal in r²SCAN0. Its stresses are corrected for a coarse k-mesh by runs of r²SCAN."], "in_general": "The crystal is strained slightly along each independent direction, in the hybrid that relaxed it and its own magnetic order. Each cell's atoms are relaxed on a coarse k-mesh, and r²SCAN's change of stress on a fine one corrects for that, except in a magnetic or correlated insulator, or where a strain nearly closes r²SCAN's gap. The moduli are Hill's means at 0 K. The DFT code relaxes the crystal and each strained cell's atoms, and gives the stresses. Our own scripts combine them and fit the constants."}, "notes": ["The DFT code strained the relaxed crystal in r²SCAN0. Its stresses are corrected for a coarse k-mesh by runs of r²SCAN."], "values": {"bulk_modulus_in_GPa": 27, "shear_modulus_in_GPa": 14, "Young's_modulus_in_GPa": 36}, "structure": {"cell": {"a": 8.132, "c": 7.04}, "sites": [["Tl", "4a", 0, 0, 0.25], ["Tl", "4b", 0, 0.5, 0.25], ["Se", "8h", 0.1743, 0.6743, 0]], "relaxed_in": "r²SCAN0", "starting_structure": "a measured one from the Crystallography Open Database"}, "notes_on_the_results": {"notes": ["Elastic constants in GPa (atoms relaxed under strains of about 1%, x along a and y in the plane of a and b): C₁₁ = 42.9, C₁₂ = 16.5, C₁₃ = 14.4, C₃₃ = 76.4, C₄₄ = 11.2, C₆₆ = 11.7.", "A polycrystal, by Hill's mean: bulk modulus 27.4 GPa, shear modulus 13.9 GPa, Young's modulus 35.6 GPa, Poisson's ratio 0.28.", "Held at the hybrid's lattice and not its own, and with its atoms relaxed, r²SCAN gives a bulk modulus of 28.0 GPa and a shear modulus of 13.4 GPa."]}, "run_times": {"this_calculation": ["r²SCAN relaxation in a fixed cell for the elastic constants, 5 runs (8 atoms, 6×6×6 k-mesh): from 13 s (4 steps) to 29 s (6 steps) on 16 vCPUs (AMD EPYC), summing to 1.9 min.", "r²SCAN0 relaxation in a fixed cell for the elastic constants, 4 runs (8 atoms, 32 k-points): from 54 s (1 step) to 4.8 min (3 steps) on 16 vCPUs, summing to 8.0 min.", "r²SCAN single point for the elastic constants, 8 runs (8 atoms): from 8 s (32 k-points) to 26 s (6×6×6 k-mesh) on 4 vCPUs (Intel Xeon), summing to 2.0 min.", "Together these used 2.8 vCPU-hours."]}}